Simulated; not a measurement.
{"formula": "RbNa5I6", "space_group": "C2/m", "property": "relaxed structure and formation energy", "method": {"name": "r²SCAN+rVV10", "program": "our DFT code"}, "notes": ["A learned potential took the relaxation's first steps, and DFT finished it. No distortion of lower symmetry was looked for, except any that an order of spins or orbitals brings, so the crystal may be unstable against one.", "The values with spin–orbit coupling rest on a further run, with no atom moved. All the others leave it out. In our tests on six compounds, our DFT code and VASP differed by 0.01 eV per atom on average in the coupling's effect on the formation energy.", "The hull is built from a list of measured and predicted phases of these elements, in the same method. Most of those were relaxed by a learned potential and then loosely by DFT, which in a few left the potential's cell as it was.", "A label such as Na1 counts that element's sites, in the structure's order.", "The formation energy is relative to bcc Rb, bcc Na and solid I₂.", "Our list of phases has no other structure of this formula, so none was compared.", "The gap of a halide in r²SCAN+rVV10 is typically 25 to 35% too narrow, by our tests.", "With spin–orbit coupling a gap in r²SCAN+rVV10 is usually too narrow, so it needn't be nearer the real one than the gap without."], "values": {"formation_energy_eV_per_atom": -1.491, "energy_above_hull_meV_per_atom": 20, "cohesive_energy_eV_per_atom": 2.76, "band_gap_eV": 4.29, "gap_is_direct": true, "least_direct_gap_eV": 4.29, "density_g_per_cm3": 3.76, "volume_Å3_per_atom": 35.42, "magnetic_order": "none", "formation_energy_with_spin_orbit_eV_per_atom": -1.477, "band_gap_with_spin_orbit_eV": 3.98, "least_direct_gap_with_spin_orbit_eV": 3.98, "dimensions_of_bonding": 3, "is_polar": false, "nearest_neighbours_Å": {"Na–I": 3.09, "Rb–I": 3.48}, "neighbours": {"Rb": "6 I (4 at 3.48 and 2 at 3.49 Å) [RbI₆ octahedron]", "Na1": "6 I (2 at 3.09 and 4 at 3.31 Å) [NaI₆ octahedron, angles 83 to 97°]", "Na2": "6 I (4 at 3.25 and 2 at 3.30 Å) [NaI₆ octahedron, angles 87 to 97°]", "Na3": "6 I (2 at 3.14, 2 at 3.25 and 2 at 3.34 Å) [NaI₆ octahedron, angles 86 to 98°]", "I1": "5 Na (1 at 3.09, 2 at 3.25 and 2 at 3.30 Å) and 1 Rb at 3.49 Å", "I2": "5 Na at 3.14 to 3.34 Å and 1 Rb at 3.48 Å"}, "lowest_mixture_of_other_formulas": [{"formula": "NaI", "space_group": "Fm-3m", "share_of_atoms": 0.833, "formation_energy_eV_per_atom": -1.472, "structure_is_from": "the Materials Project"}, {"formula": "RbI", "space_group": "Fm-3m", "share_of_atoms": 0.167, "formation_energy_eV_per_atom": -1.71, "structure_is_from": "the Materials Project"}], "energy_above_that_mixture_meV_per_atom": 20}, "structure": {"cell": {"a": 8.058, "b": 13.945, "c": 8.032, "beta": 109.63}, "sites": [["Rb", "2a", 0, 0, 0], ["Na", "2d", 0, 0.5, 0.5], ["Na", "4g", 0, 0.3316, 0], ["Na", "4h", 0, 0.1618, 0.5], ["I", "4i", 0.2659, 0, 0.7352], ["I", "8j", 0.2342, 0.3221, 0.7402]], "relaxed_in": "r²SCAN+rVV10", "before_relaxation": {"source": "a calculated one from the Alexandria database", "space_group": "C2/m", "cell": {"a": 8.218, "b": 14.274, "c": 8.195, "beta": 109.73}, "sites": [["Rb", "2a", 0, 0, 0], ["Na", "2d", 0, 0.5, 0.5], ["Na", "4g", 0, 0.3314, 0], ["Na", "4h", 0, 0.1632, 0.5], ["I", "4i", 0.2648, 0, 0.7331], ["I", "8j", 0.2336, 0.3218, 0.7416]]}}, "notes_on_the_results": {"notes": ["Through their 6 I, Na1 and Na3 each share edges with 10 Na, and corners with 4 Na (Na–I–Na 173°). Through its 6 I, Na2 shares edges with 9 Na, and corners with 6 Na (Na–I–Na 173°). That count leaves out Rb.", "The relaxed crystal is itself among the listed phases, one from Alexandria.", "No moments survive from a start with parallel spins.", "The band gap is direct, at Γ."], "on_the_method": {"known_error": "On compounds with a large volume per atom in our tests, it missed measured formation enthalpies by 0.06 eV per atom and volumes by 1.7% on average. Its competing phases and elements may have used any of our builds. Put on one zero, their energies agreed within 0.13 meV per atom in nine of ten, but about one magnetic run in fifty ended in another state."}}, "run_times": {"relaxation_and_ground_state": ["The learned potential PET-MAD, first guess at the structure, which DFT may not use (12 atoms): 19 s on 4 vCPUs (Intel Xeon).", "Our DFT code, r²SCAN+rVV10 single point, 2 runs (12 atoms): 11 s (20 k-points) and 20 s (3×3×3 k-mesh, spin-polarised) on 4 vCPUs (Intel Xeon).", "Our DFT code, r²SCAN+rVV10 relaxation, 2 runs (12 atoms): 8 s (3×3×3 k-mesh, 4 steps) and 10 s (96 k-points, 2 steps) on 16 vCPUs (Intel Xeon).", "Our DFT code, r²SCAN+rVV10 single point with band energies (12 atoms, 3×3×3 k-mesh, bands at 75 k-points): 18 s on 16 vCPUs (Intel Xeon).", "Our DFT code, r²SCAN+rVV10 single point with band energies (12 atoms, 3×3×3 k-mesh, bands at 5 k-points): 15 s on 4 vCPUs (Intel Xeon).", "Our DFT code, r²SCAN+rVV10+SOC single point with band energies, 2 runs (12 atoms, 20 k-points): 13 s (bands at 9 k-points) and 14 s (with a search for the band edges over many further k-points) on 16 vCPUs (Intel Xeon).", "Together these used 21 vCPU-minutes."]}}